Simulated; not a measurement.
{"formula": "SrTa2V2O11", "space_group": "Cm", "property": "spin–orbit splittings at the band edges", "method": {"name": "r²SCAN with spin–orbit coupling", "program": "dft", "known_error": "In our tests on 11 semiconductors with no atom heavier than tellurium, r²SCAN's split-off energies were typically 5% under the measured ones (in Carrier and Wei, arXiv:cond-mat/0403409), while its gaps are usually too narrow, and its spin splittings have had only one test against measurement (Sakano et al., arXiv:1205.3005)."}, "notes": ["The bands, and so the gap, were made self-consistent with spin–orbit coupling, with no atom moved.", "Coordinates of k are in the reciprocal axes of the conventional cell.", "The remaining notes are on the crystal's structure and ground state.", "In our tests on thirteen oxides of pentavalent V, the gap in r²SCAN was from 13% narrower than the measured one to 30% wider, and more often wider."], "values": {"r²SCAN_gap_without_the_coupling_eV": 3.17, "r²SCAN_gap_with_the_coupling_eV": 3.1, "valence_top_at": "near k = (0, 0, 0.02)", "conduction_bottom_at": "near k = (0, 0, 0.02)", "valence_spin_splitting_meV": 0, "valence_spin_splitting_coefficient_α_eV_Å": "under 0.05", "conduction_spin_splitting_meV": 3, "conduction_spin_splitting_coefficient_α_eV_Å": 0.11}, "structure": {"cell": {"a": 9.527, "b": 5.549, "c": 9.515, "beta": 109.22}, "sites": [["Sr", "2a", 0, 0, 0], ["Ta", "2a", 0.0858, 0, 0.3892], ["Ta", "2a", 0.8266, 0, 0.6119], ["V", "2a", 0.3655, 0, 0.1852], ["V", "2a", 0.5732, 0, 0.8155], ["O", "2a", 0.2313, 0, 0.2701], ["O", "2a", 0.2725, 0, 1.0066], ["O", "2a", 0.5996, 0, -0.0059], ["O", "2a", 0.746, 0, 0.7882], ["O", "2a", 0.9288, 0, 0.4705], ["O", "4b", 0.1932, 0.2504, 0.5154], ["O", "4b", 0.4742, 0.2597, 0.2267], ["O", "4b", 0.4739, 0.2594, 0.7453]], "relaxed_in": "r²SCAN", "starting_structure": "a calculated one from the Open Quantum Materials Database"}, "ground_state": {"method": "r²SCAN", "program": "dft", "energy_above_hull_meV_per_atom": 0, "magnetic_order": "none"}, "notes_on_the_results": {"notes": ["Without the coupling, neither edge is a threefold level that lies clear of the other bands, so no split-off energy is given.", "Spins at the valence edge: the band's two branches lie within 1 meV of each other. Near Γ they have no splitting that is linear in k, or one with a coefficient under 0.05 eV Å.", "Spins at the conduction edge: the band's two branches lie 2.7 meV apart. The edge lies 0.012 Å⁻¹ from Γ, where time reversal makes them meet, and under 1 meV lower than the band there. Near Γ they part by 2αk, with a linear coefficient α of 0.11 eV Å along [0 1 0] and next to nothing across it. The spins keep mostly to one axis, roughly along [1 0 3]. Their component along it makes up 100% of their squared length, with each direction of k weighted by its splitting squared."]}, "run_times": {"this_property": ["r²SCAN+SOC single point with band energies (16 atoms, 32 k-points, with a search for the band edges): 5.7 min on 16 vCPUs (AMD EPYC)."]}}